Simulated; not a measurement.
{"formula": "HfZrO4", "space_group": "P-4m2", "property": "band gap's change with temperature", "method": {"name": "the non-adiabatic theory of Allen, Heine and Cardona, with r²SCAN's electrons and harmonic phonons from displaced atoms in a supercell", "program": "VASP 6.6.1, with our DFT code for the Born charges and the electronic permittivity; UPET 0.3.1 for the learned potentials; phonopy 4.13.0 to test the phonons; and our own scripts for the force constants, the longest polar waves and Fröhlich's estimate", "known_error": "In our tests on tetrahedral group IV, III–V and II–VI semiconductors, 12 slopes near 300 K were typically 12% off measurement, mostly too gentle, and 15 zero-point shifts 40% off (most against the values in Miglio et al., arXiv:2011.12765), mostly too large in size, but other crystals may err far more: in LiH the method missed nearly all of the gap's measured fall from 0 to 300 K."}, "notes": ["Each shift, and each change of the cell, is from the static crystal, whose atoms are at rest. A band edge's shift is positive upward in energy. The edges' wave vectors are the ground state's, and a real or warm crystal may order its valleys otherwise. Excitons, spin–orbit coupling and the phonons' anharmonicity are left out.", "The phonons were calculated in one supercell, of 96 atoms and with one wave vector for its electrons, and interpolated to a mesh of 20×20×16, with a correction for longer polar waves.", "A broadening of the levels by 20 meV leaves the polar phonons' part of the slope unsure by about 20%, and usually too steep.", "The interpolation has the atoms' dipoles but not their quadrupoles, which overstates the piezoelectric coupling to sound, and can steepen the gap's fall by a few hundredths of a meV/K.", "With Hf, spin–orbit coupling can change an edge and its shift.", "Fröhlich's binding, αħω, is what the field of the polar phonons alone would give a carrier at its band edge, and is only for comparison. Its mass is the square of the mean of √m over directions and over the edge's bands, a polar phonon's energy from the edge.", "The remaining notes are on the crystal's structure and ground state.", "The gap in r²SCAN is typically 20 to 30% too narrow, by our tests."], "caution": "Some of these results are doubtful; see the notes after them.", "values": {"slope_at_300_K_meV_per_K": null, "zero_point_shift_meV": null, "shift_at_300_K_meV": null, "change_from_0_to_300_K_meV": null, "band_gap_at_300_K_in_r²SCAN_eV": null, "by_vibrations_at_a_fixed_lattice": {"slope_at_300_K_meV_per_K": -0.45, "zero_point_shift_meV": -435, "shift_at_300_K_meV": -498}, "valence_edge_at_a_fixed_lattice": {"at": "Z", "slope_at_300_K_meV_per_K": 0.4, "zero_point_shift_meV": 254, "shift_at_300_K_meV": 319}, "conduction_edge_at_a_fixed_lattice": {"at": "Γ", "slope_at_300_K_meV_per_K": -0.05, "zero_point_shift_meV": -181, "shift_at_300_K_meV": -179}, "frohlich_coupling": {"hole": 3.7, "electron": 2.8}, "frohlich_binding_meV": {"hole": 239, "electron": 180}, "frohlich_mass_m_e": {"hole": 1.8, "electron": 1.0}, "mean_electronic_permittivity": 4.9, "mean_static_permittivity": 62.8, "mean_polar_phonon_meV": 64, "mean_phonon_meV": 45, "rms_displacement_along_one_axis_pm": {"O": {"0 K": 5.5, "300 K": 8.2}, "Zr": {"0 K": 3.3, "300 K": 6.5}, "Hf": {"0 K": 2.9, "300 K": 6.6}}}, "measured": ["Measured on Hf0.5Zr0.5O2 (alloy, mixed orthorhombic/tetragonal): static permittivity 61 (298 K, 10 nm ALD film, oxygen-deficient (0.1 s ozone dose), 1 kHz, zero bias, small-signal capacitance).", "Measured on Hf0.5Zr0.5O2 (alloy, mixed orthorhombic/tetragonal): static permittivity 36 (298 K, 10 nm ALD film, oxygen-rich (10 s ozone dose), 1 kHz, zero bias, small-signal capacitance).", "Measured on Hf0.5Zr0.5O2 (alloy, Pca21): static permittivity 36 (10 nm film, 1 kHz, zero bias, oxygen-rich (10 s ozone dose), ferroelectric, small-signal capacitance)."], "structure": {"cell": {"a": 3.589, "c": 5.215}, "sites": [["Hf", "1a", 0, 0, 0], ["Zr", "1c", 0.5, 0.5, 0.5], ["O", "2g", 0, 0.5, 0.1951], ["O", "2g", 0, 0.5, 0.6979]], "relaxed_in": "r²SCAN", "starting_structure": "an ordered model of a disordered alloy, made by putting other elements into a structure from the Materials Project or the Crystallography Open Database and relaxing it with the learned potential PET-OMat"}, "ground_state": {"method": "r²SCAN", "program": "our DFT code", "energy_above_hull_meV_per_atom": 38, "band_gap_eV": 4.85, "band_gap_with_spin_orbit_eV": 4.84, "magnetic_order": "none"}, "notes_on_the_results": {"notes": ["The crystal distorts, or has imaginary modes at rest or under a slight strain, in the learned potential PET-OMAD, which relaxes the structure in place of DFT.", "The thermal expansion is left out, since in the learned potential PET-MAD, which relaxes the structure in place of DFT, the crystal's phonons, averaged over its pulls and pushes, have an imaginary mode of 48i cm⁻¹.", "It may be unstable, or turn so under a slight strain, but a potential can also invent such a mode.", "Without the expansion there are no totals, and the values at a fixed lattice aren't those of a real crystal.", "Halving that mesh moves the shifts at 0 and 300 K by 21 and 9 meV, and the slope by 0.03 meV/K.", "Another valley lies close to the valence edge, and may shift differently.", "In a first supercell, of 48 atoms, a phonon branch came out imaginary or nearly so between the calculated wave vectors, so the run was repeated in one of 96 atoms, whose result this is.", "In the first supercell the gap's shifts at a fixed lattice, at 0 and 300 K, were −433 and −538 meV, with a slope of −0.596 meV/K, and may be far off.", "In VASP's runs for the vibrations, the gap between the wave vectors of the ground state's edges is 4.83 eV before any shift."]}, "run_times": {"this_property": ["Our DFT code, r²SCAN single point (6 atoms, 150 k-points): 4 s on 4 vCPUs (AMD EPYC).", "Our DFT code, r²SCAN DFPT permittivity and Born charges with their ground state (6 atoms, 150 k-points, further k-points of its own for the field's response): 7 s on 4 vCPUs (AMD EPYC).", "The learned potential PET-OMAD, relaxation, and quasi-harmonic phonons in supercells (6-atom unit cell): 63 s on 4 vCPUs (Intel Xeon).", "The learned potential PET-MAD, relaxation, and quasi-harmonic phonons in supercells (6-atom unit cell): 1.7 min on 4 vCPUs (Intel Xeon).", "Our DFT code, r²SCAN single point with band energies, 3 runs (6 atoms, 150 k-points): from 4 s to 6 s (both of those: bands at 16 k-points) on 4 vCPUs (AMD EPYC), summing to 15 s."]}}